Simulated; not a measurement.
{"formula": "LaYRhGe", "space_group": "Amm2", "property": "electric field gradients and quadrupole couplings", "method": {"name": "r²SCAN", "program": "dft", "known_error": "In our tests on 74 crystals, 83 quadrupole couplings of various elements lay typically 10% from the measured ones, and within 25% four times in five, though small ones can be far off."}, "notes": ["The gradients are for atoms at rest. Vzz is the tensor's principal value of largest size. A coupling is the size of eQVzz/h, for the isotope's tabulated quadrupole moment Q (Stone, IAEA, INDC(NDS)-0833, 2021)."], "caution": "Some of these results are doubtful; see the notes after them.", "values": {"sites": {"La": {"Vzz_1e21_V_per_m2": 21.2, "asymmetry": 0.05, "Vzz_axis": "along c (towards a neighbouring Rh)", "isotope": "139La", "quadrupole_coupling_size_MHz": 106, "highest_NQR_line_MHz": 22.7}, "Y": {"Vzz_1e21_V_per_m2": -1.83, "asymmetry": 0.71}, "Rh": {"Vzz_1e21_V_per_m2": 17.6, "asymmetry": 0.85}, "Ge": {"Vzz_1e21_V_per_m2": -3.89, "asymmetry": 0.67, "isotope": "73Ge", "quadrupole_coupling_size_MHz": 18.4, "highest_NQR_line_MHz": 2.96}}}, "structure": {"cell": {"a": 4.422, "b": 4.427, "c": 9.8}, "sites": [["La", "2a", 0, 0, 0], ["Y", "2b", 0.5, 0, 0.2911], ["Rh", "2a", 0, 0, 0.7411], ["Ge", "2b", 0.5, 0, 0.5953]], "relaxed_in": "r²SCAN", "starting_structure": "a calculated one from the Alexandria database"}, "ground_state": {"method": "r²SCAN", "program": "dft", "energy_above_hull_meV_per_atom": 56, "magnetic_order": "none"}, "notes_on_the_results": {"notes": ["At Y, Rh and Ge, a coarser mesh of k-points may change the gradient by up to a quarter, or by 0.04 × 10²¹ V/m² where it is small.", "Where the asymmetry is near 1, Vzz's sign and axis say little."]}, "run_times": {"this_property": ["r²SCAN single point with electric field gradients, 2 runs (4 atoms): 22 s (4,500 k-points) and 49 s (10,500 k-points) on 16 vCPUs (AMD EPYC)."]}}